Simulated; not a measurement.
{"formula": "Ni(NH2SO3)2·4H2O", "space_group": "P-1", "property": "relaxed structure and formation energy", "method": {"name": "r²SCAN+U+rVV10 (U = 2.4 eV on Ni)", "program": "dft", "known_error": "On molecular and organic crystals with hydrogen in our tests, none with a Hubbard U, it put 14 formation energies 0.1 eV per atom below their measured enthalpies, and made volumes 5% too small, on average. Its competing phases and elements may have used any of our builds. Put on one zero, their energies agreed within 0.13 meV per atom in nine of ten, but about one magnetic run in fifty ended in another state."}, "notes": ["The hull is built from a list of measured and predicted phases of these elements, in the same method. Most of those were relaxed by a learned potential and then loosely by DFT, which in a few left the potential's cell as it was.", "The energies of the metals with a U, and of O₂, F₂ and Cl₂, each have a shift that is fitted to measured formation enthalpies.", "The formation energy leaves out zero-point energy, which matters with so much hydrogen, and in our tests those of compounds rich in N–H bonds lay 0.06 to 0.19 eV per atom below their measured enthalpies.", "A label such as H1 counts that element's sites, in the structure's order.", "Our list of phases has no other structure of this formula, so none was compared.", "In our tests on oxides of divalent Mn or Ni, the gap in r²SCAN with a U was mostly too narrow, by up to 1.8 eV.", "r²SCAN+U+rVV10 can choose the wrong magnetic order, or give one to a crystal that really has none."], "caution": "Some of these results are doubtful; see the notes after them.", "values": {"formation_energy_eV_per_atom": -1.051, "energy_above_hull_meV_per_atom": 60, "band_gap_eV": 4.6, "gap_is_direct": false, "least_direct_gap_eV": 5.27, "density_g_per_cm3": 2.26, "volume_Å3_per_atom": 8.79, "magnetic_order": "ferromagnetic", "kind_of_order_is_decided_in_this_method": false, "net_moment_μB_per_formula_unit": 2.0, "dimensions_of_bonding": 0, "is_polar": false, "nearest_neighbours_Å": {"H–O": 0.97, "N–H": 1.03, "S–O": 1.45, "Ni–O": 2.05}, "neighbours": {"N": "2 H at 1.03 Å (108° apart), 1 S at 1.69 Å and 1 Ni at 2.13 Å (S–N–Ni 126°)", "H1, H2 and H4": "1 O at 0.97 to 0.98 Å, facing 1 O at 1.79 to 1.88 Å (O–H···O 168 to 174°)", "H3 and H5": "1 N at 1.03 Å, facing 1 O at 1.93 to 1.95 Å (N–H···O 154 to 172°)", "H6": "1 O at 0.98 Å, facing 1 O at 1.72 Å (O–H···O 164°)", "Ni": "4 O (2 at 2.05 and 2 at 2.06 Å) and 2 N at 2.13 Å [NiO₄N₂ octahedron, angles 83 to 97°]", "S": "3 O (1 at 1.45 and 2 at 1.46 Å) and 1 N at 1.69 Å", "O1 and O2": "2 H at 0.97 to 0.98 Å (106 to 108° apart) and 1 Ni at 2.05 to 2.06 Å", "O3, O4 and O5": "1 S at 1.45 to 1.46 Å"}, "lowest_mixture_of_other_formulas": [{"formula": "(NH4)2SO4", "space_group": "Pna2_1", "share_of_atoms": 0.444, "formation_energy_eV_per_atom": -0.934, "structure_is_from": "the Materials Project"}, {"formula": "(NH4)2Ni(SO4)2·6H2O", "space_group": "P2_1/c", "share_of_atoms": 0.289, "formation_energy_eV_per_atom": -1.11, "structure_is_from": "the Materials Project"}, {"formula": "NiSO4·H2O", "space_group": "C2/c", "share_of_atoms": 0.267, "formation_energy_eV_per_atom": -1.407, "structure_is_from": "the Materials Project"}], "energy_above_that_mixture_meV_per_atom": 60}, "structure": {"cell": {"a": 6.462, "b": 6.575, "c": 6.648, "alpha": 88.75, "beta": 66.87, "gamma": 67.61}, "sites": [["N", "2i", 0.3038, 0.702, 0.8062], ["H", "2i", 0.1634, 0.8279, 0.3002], ["H", "2i", 0.1956, 0.0512, 0.2907], ["H", "2i", 0.2775, 0.6725, 0.6686], ["H", "2i", 0.247, 0.1835, 0.6938], ["H", "2i", 0.2736, 0.5857, 0.9061], ["H", "2i", 0.2576, 0.2362, 0.9196], ["Ni", "1a", 0, 0, 0], ["S", "2i", 0.396, 0.3508, 0.2752], ["O", "2i", 0.1088, 0.9746, 0.2551], ["O", "2i", 0.1543, 0.2154, 0.8545], ["O", "2i", 0.2557, 0.5709, 0.4096], ["O", "2i", 0.369, 0.3419, 0.069], ["O", "2i", 0.3586, 0.1725, 0.399]], "relaxed_in": "r²SCAN+U+rVV10 (U = 2.4 eV on Ni)", "before_relaxation": {"source": "a calculated one from the Open Quantum Materials Database", "space_group": "P-1", "cell": {"a": 6.14, "b": 6.55, "c": 6.622, "alpha": 88.61, "beta": 67.35, "gamma": 67.74}, "sites": [["N", "2i", 0.2961, 0.6961, 0.8079], ["H", "2i", 0.1754, 0.8252, 0.3043], ["H", "2i", 0.207, 0.0546, 0.297], ["H", "2i", 0.2577, 0.6678, 0.6736], ["H", "2i", 0.2592, 0.1828, 0.6863], ["H", "2i", 0.2607, 0.5842, 0.9164], ["H", "2i", 0.2731, 0.2327, 0.9182], ["Ni", "1a", 0, 0, 0], ["S", "2i", 0.3885, 0.363, 0.284], ["O", "2i", 0.1297, 0.9695, 0.2472], ["O", "2i", 0.1676, 0.2069, 0.8493], ["O", "2i", 0.2491, 0.5833, 0.4205], ["O", "2i", 0.3419, 0.3611, 0.0847], ["O", "2i", 0.3505, 0.1832, 0.4098]]}}, "notes_on_the_results": {"notes": ["DFT reaches this structure both by itself and after a learned potential has taken the relaxation's first steps. No distortion of lower symmetry was looked for, except any that an order of spins or orbitals brings, so the crystal may be unstable against one.", "Another state ties with parallel spins, which are shown by convention.", "The lowest orders that were compared lie within 1 meV per magnetic atom of each other, so in this method the crystal would order only below about 10 K, if at all, unless other pairs of spins couple more strongly.", "Through its 2 N and 4 O, Ni shares corners with 2 S. Through its 1 N and 3 O, S shares a corner with 1 Ni.", "The strongest bonds, judged by their lengths, form separate NiN₂H₁₂S₂O₁₀ groups, and the shortest contact between those is H–O at 1.72 Å. Between atoms other than H it is O–O at 2.67 Å.", "The formation energy is relative to N₂ molecules, H₂ molecules, Ni's fitted energy, orthorhombic S₈ and O₂'s fitted energy.", "The magnetic order is undecided, since the lowest states are too close to rank with confidence.", "The gap depends on the order: in r²SCAN+U+rVV10 and on the same k-points, another state, with opposed spins and no net moment, has a gap that is 0.05 eV wider.", "Occupations of the d shells' natural orbitals, out of 1 for each spin, with U = 2.4 eV on Ni: Ni, majority 1.00 × 4, 0.99 and minority 1.00 × 2, 0.99, 0.15, 0.12.", "The band gap runs from the top of the valence bands at Γ in the majority spin to the bottom of the conduction bands at the zone-boundary point k = (0.5, 0, 0) in the other. The least direct gap within one spin lies at a point near k = (0.29, −0.38, 0.53). Here k is in the reciprocal axes of the conventional cell."]}, "run_times": {"relaxation_and_ground_state": ["The learned potential PET-OMat, first guess at the structure, which DFT may not use (27 atoms): 13 s on 4 vCPUs (AMD EPYC).", "r²SCAN+U+rVV10 single point, 17 runs (spin-polarised): from 5 s (27 atoms, 36 k-points, light settings) to 23 s (54 atoms, 18 k-points, light settings) on 16 vCPUs, summing to 3.1 min.", "r²SCAN+U+rVV10 single point (27 atoms, 3×3×3 k-mesh, light settings): 7 s on 4 vCPUs (AMD EPYC).", "r²SCAN+U+rVV10 relaxation, 6 runs (spin-polarised): from 17 s (27 atoms, 180 k-points, 2 steps) to 33 s (27 atoms, 175 k-points, 2 steps) on 16 vCPUs, summing to 2.6 min.", "r²SCAN+U+rVV10 single point with band energies, 2 runs (27 atoms, 180 k-points, spin-polarised): 30 s (bands at 60 k-points) and 39 s (bands at 180 k-points) on 16 vCPUs (Intel Xeon).", "Together these used 1.8 vCPU-hours."]}}